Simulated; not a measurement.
{"formula": "KSrCuBr5", "space_group": "C2/c", "property": "relaxed structure and formation energy", "method": {"name": "r²SCAN+U+rVV10 (U = 3 eV on Cu)", "program": "dft", "known_error": "On oxides, oxysalts and halides of mono- and divalent Cu in our tests, each left out of the fit of its elements' energies, it missed measured formation enthalpies by 0.02 eV per atom on average. Its competing phases and elements may have used any of our builds. Put on one zero, their energies agreed within 0.13 meV per atom in nine of ten, but about one magnetic run in fifty ended in another state."}, "notes": ["The hull is built from a list of measured and predicted phases of these elements, in the same method. Most of those were relaxed by a learned potential and then loosely by DFT, which in a few left the potential's cell as it was.", "The energies of the metals with a U, and of O₂, F₂ and Cl₂, each have a shift that is fitted to measured formation enthalpies.", "A label such as Br1 counts that element's sites, in the structure's order.", "The formation energy is relative to bcc K, fcc Sr (ferromagnetic in r²SCAN+rVV10, unlike the real metal; the moments lower that metal by about 8 meV per Sr atom), Cu's fitted energy and solid Br₂.", "Our list of phases has no other structure of this formula, so none was compared.", "In our tests on five chlorides and bromides, the gap in r²SCAN with a U was up to 1.5 eV too narrow.", "r²SCAN+U+rVV10 can choose the wrong magnetic order, or give one to a crystal that really has none."], "caution": "Some of these results are doubtful; see the notes after them.", "values": {"formation_energy_eV_per_atom": -1.481, "energy_above_hull_meV_per_atom": 103, "band_gap_eV": 0.92, "gap_is_direct": false, "least_direct_gap_eV": 1.02, "density_g_per_cm3": 3.52, "volume_Å3_per_atom": 34.79, "magnetic_order": "antiferromagnetic", "kind_of_order_is_decided_in_this_method": true, "net_moment_μB_per_formula_unit": 0.0, "dimensions_of_bonding": 3, "is_polar": false, "nearest_neighbours_Å": {"Cu–Br": 2.39, "Sr–Br": 2.93, "K–Br": 3.17}, "neighbours": {"K": "7 Br (1 at 3.17, 4 at 3.34 and 2 at 3.97 Å) [2 more Br at 4.22 Å]", "Sr": "6 Br (2 at 2.93 and 4 at 3.06 Å) [SrBr₆ octahedron, angles 81 to 99°]", "Cu": "4 Br (2 at 2.39 and 2 at 2.40 Å) [CuBr₄, with angles of 98, 100, 105 and 130°]", "Br1": "2 Sr at 2.93 Å and 1 K at 3.17 Å", "Br2": "1 Cu at 2.40 Å, 1 Sr at 3.06 Å and 2 K at 3.34 and 3.97 Å", "Br3": "1 Cu at 2.39 Å, 1 Sr at 3.06 Å and 1 K at 3.34 Å"}, "lowest_mixture_of_other_formulas": [{"formula": "KSr2Br5", "space_group": "P2_1/c", "share_of_atoms": 0.5, "formation_energy_eV_per_atom": -2.334, "structure_is_from": "the Materials Project"}, {"formula": "KCuBr3", "space_group": "P2_1/c", "share_of_atoms": 0.312, "formation_energy_eV_per_atom": -1.066, "structure_is_by_analogy": true}, {"formula": "CuBr2", "space_group": "C2/m", "share_of_atoms": 0.188, "formation_energy_eV_per_atom": -0.451, "structure_is_from": "the Materials Project"}], "energy_above_that_mixture_meV_per_atom": 103}, "structure": {"cell": {"a": 8.942, "b": 13.066, "c": 10.473, "beta": 114.54}, "sites": [["K", "4e", 0, 0.3426, 0.25], ["Sr", "4a", 0, 0, 0], ["Cu", "4e", 0, 0.6737, 0.25], ["Br", "4e", 0, 0.1, 0.25], ["Br", "8f", 0.1002, 0.2148, 0.6209], ["Br", "8f", 0.1435, 0.4439, 0.9353]], "relaxed_in": "r²SCAN+U+rVV10 (U = 3 eV on Cu)", "before_relaxation": {"source": "a calculated one from the Alexandria database", "space_group": "C2/c", "cell": {"a": 9.145, "b": 13.18, "c": 10.893, "beta": 113.86}, "sites": [["K", "4e", 0, 0.3363, 0.25], ["Sr", "4a", 0, 0, 0], ["Cu", "4e", 0, 0.6721, 0.25], ["Br", "4e", 0, 0.0919, 0.25], ["Br", "8f", 0.0932, 0.2155, 0.6197], ["Br", "8f", 0.1414, 0.4484, 0.9252]]}}, "notes_on_the_results": {"notes": ["DFT reaches this structure both by itself and after a learned potential has taken the relaxation's first steps. No distortion of lower symmetry was looked for, except any that an order of spins or orbitals brings, so the crystal may be unstable against one.", "Through its 6 Br, Sr shares corners with 2 Sr (Sr–Br–Sr 127°) and 4 Cu. Through its 4 Br, Cu shares corners with 4 Sr. That count leaves out K.", "Occupations of the d shells' natural orbitals, out of 1 for each spin, with U = 3 eV on Cu: Cu, majority 1.00 × 5 and minority 1.00 × 4, 0.51.", "The electrons with a U may settle in several states, and this is the lowest that a search found in this cell.", "The band gap is indirect, from Γ to the zone-boundary point k = (0, 1, 0.5). The least direct gap lies at a point near k = (0.72, 0, −0.44). Here k is in the reciprocal axes of the conventional cell."]}, "run_times": {"relaxation_and_ground_state": ["The learned potential PET-MAD, first guess at the structure, which DFT may not use (16 atoms): 21 s on 4 vCPUs (AMD EPYC).", "r²SCAN+U+rVV10 single point, 21 runs: from 4 s (16 atoms, 45 k-points, light settings) to 63 s (32 atoms, 24 k-points, spin-polarised, light settings) on 16 vCPUs, summing to 8.3 min.", "r²SCAN+U+rVV10 single point, 2 runs (16 atoms, 12 k-points, spin-polarised, light settings): 26 to 32 s each on 4 vCPUs (Intel Xeon).", "r²SCAN+U+rVV10 search for the lowest filling of the orbitals, 3 runs (16 atoms, 9 k-points, spin-polarised, light settings): 1.9 to 4.4 min each on 4 vCPUs (Intel Xeon), summing to 9.3 min.", "r²SCAN+U+rVV10 relaxation, 3 runs (16 atoms, spin-polarised): from 12 s (45 k-points, 2 steps) to 85 s (45 k-points, 8 steps) on 16 vCPUs, summing to 2.0 min.", "r²SCAN+U+rVV10 single point with band energies, 2 runs (16 atoms, 84 k-points, spin-polarised): 63 s (bands at 21 k-points) and 76 s (bands at 79 k-points) on 16 vCPUs (Intel Xeon).", "Together these used 4.1 vCPU-hours."]}}